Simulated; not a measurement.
{"formula": "NaBi(SO4)2", "space_group": "P2_1/m", "property": "refractive index and optical absorption", "method": {"name": "r²SCAN with spin–orbit coupling, by independent particles, with the shift that would give HSE06's gap without the coupling, and without excitons, local fields or phonons", "program": "dft", "known_error": "In our tests it missed 15 measured gaps of compounds of Tl, Pb or Bi by 0.4 eV on average, mostly too low, and eight refractive indices were 4% too high."}, "notes": ["Each transition is smeared by 0.1 eV, which limits how well an onset is placed.", "The remaining notes are on the crystal's structure and ground state.", "With spin–orbit coupling a gap in r²SCAN is usually too narrow, so it needn't be nearer the real one than the gap without."], "values": {"refractive_index_at_long_wavelengths": 1.78, "electronic_permittivity": 3.16, "refractive_index_at_589_nm": 1.81, "refractive_index_at_589_nm_by_polarisation": {"along b": 1.77, "at 40° from c": 1.81, "at 46° from a": 1.84}, "birefringence_at_long_wavelengths": 0.063, "birefringence_at_589_nm": 0.065, "abbe_number": 33, "onset_of_direct_absorption_at_1_per_μm_eV": 4.89, "onset_above_band_gap_eV": 0.1, "onset_of_direct_absorption_at_10_per_μm_eV": 4.95, "direct_absorption_at_589_nm_per_μm": 0, "efficiency_of_an_ideal_solar_cell_0.5_μm_thick_by_direct_absorption_percent": 0.0}, "structure": {"cell": {"a": 4.736, "b": 7.09, "c": 9.497, "beta": 96.14}, "sites": [["Na", "2e", 0.1517, 0.25, 0.3313], ["Bi", "2e", 0.1417, 0.25, 0.8169], ["S", "2e", 0.6502, 0.25, 0.0798], ["S", "2e", 0.664, 0.25, 0.5814], ["O", "2e", 0.3426, 0.25, 0.0885], ["O", "2e", 0.3575, 0.25, 0.6056], ["O", "2e", 0.6833, 0.25, 0.4304], ["O", "2e", 0.6897, 0.25, 0.9244], ["O", "4f", 0.1901, 0.5839, 0.345], ["O", "4f", 0.2101, 0.5828, 0.8518]], "relaxed_in": "r²SCAN", "starting_structure": "a guess, made by putting other elements into another crystal's structure, and relaxing or resizing it with learned potentials"}, "ground_state": {"method": "r²SCAN", "program": "dft", "energy_above_hull_meV_per_atom": 0, "magnetic_order": "none"}, "notes_on_the_results": {"notes": ["Every transition is moved up by 1.01 eV, which without the coupling would make the least direct gap 6.03 eV, as in HSE06. The coupling narrows r²SCAN's least direct gap by 1.14 eV, to 3.88 eV, which the shift makes 4.89 eV. It narrows r²SCAN's band gap by 1.06 eV, and the same change turns the 5.85 eV in HSE06 into 4.79 eV.", "All polarisations reach 1 per μm together, at 4.89 eV.", "Up to 12 eV, the mean ε₂, smoothed by 0.1 eV, has peaks of 2.4 at 5.4 eV, 3.2 at 7.4 eV, 2.8 at 9.5 eV and 3.2 at 11.3 eV.", "Without the coupling, by the same functional and shift, absorption would reach 1 per μm at 6.03 eV, which is 0.18 eV above its band gap of 5.85 eV; the spread between polarisations would be 0.18 eV; the index at 589 nm would be 1.77; the Abbe number would be 44.1; a film's efficiency would be 0.0%.", "The remaining notes are on the crystal's structure and ground state.", "Without spin–orbit coupling, a wide gap in r²SCAN of an oxide of Bi is typically within about 10% of the measured edge of absorption."]}, "run_times": {"this_property": ["r²SCAN single point (24 atoms, 30 k-points): 7 s on 4 vCPUs (AMD EPYC).", "HSE06 single point with band energies (24 atoms, 16 k-points, bands at 7 k-points): 29 s on 16 vCPUs (Intel Xeon).", "r²SCAN+SOC single point with band energies (24 atoms, 30 k-points, with a search for the band edges over many further k-points): 14 s on 16 vCPUs (AMD EPYC).", "r²SCAN+SOC single point with independent-particle optics (24 atoms, 108 k-points, 864-point k-mesh for the optics, 308 bands): 9.4 min on 16 vCPUs (AMD EPYC).", "r²SCAN single point with independent-particle optics (24 atoms, 108 k-points, 864-point k-mesh for the optics, 154 bands): 1.7 min on 16 vCPUs (Intel Xeon).", "r²SCAN single point with independent-particle optics (24 atoms, 60 k-points, 30-point k-mesh for the optics, 154 bands, k·p interpolation between the k-points): 42 s on 4 vCPUs (AMD EPYC).", "Together these used 3.2 vCPU-hours."]}}